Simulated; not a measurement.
{"formula": "LaNbO4", "space_group": "C2/c", "property": "a calculation that gave no result", "of": {"calculation": "the vibrations' shifts with pressure"}, "method": {"name": "the vibrations' shifts with pressure, for the crystal as relaxed in r²SCAN", "program": "dft"}, "notes": ["The remaining notes are on the crystal's structure and ground state.", "In a wide-gap oxide of Ti, V, Nb, Ta, Mo or W, the gap in r²SCAN is typically 0 to 15% below the measured edge of absorption, by our tests."], "caution": "Some of these results are doubtful; see the notes after them.", "structure": {"cell": {"a": 7.4, "b": 11.562, "c": 5.24, "beta": 131.51}, "sites": [["La", "4e", 0, 0.1287, 0.25], ["Nb", "4e", 0, 0.6069, 0.25], ["O", "8f", 0.1496, 0.2949, 0.6601], ["O", "8f", 0.2385, 0.4665, 0.1791]], "relaxed_in": "r²SCAN", "starting_structure": "a measured one from the Crystallography Open Database"}, "ground_state": {"method": "r²SCAN", "program": "dft", "energy_above_hull_meV_per_atom": 0, "magnetic_order": "none"}, "notes_on_the_results": {"notes": ["No shifts with pressure are given, since the cell's shape doesn't follow smoothly."]}, "run_times": {"this_calculation": ["r²SCAN relaxation in a fixed cell, 9 runs (12 atoms, 224 k-points): from 13 s (3 steps) to 50 s (5 steps) on 16 vCPUs (AMD EPYC), summing to 4.6 min."]}}